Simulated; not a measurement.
{"formula": "Ba6NiCu", "space_group": "P-31c", "property": "magnetic moments under pressure", "method": {"name": "r²SCAN, from cells of slightly less and more volume with the shape and atoms relaxed, at 0 K", "program": "dft", "known_error": "In our tests of r²SCAN on three strongly magnetic metals, the net moment's fall with pressure was within 12% of the measured one in two of them, but three times too small in YFe₂, and in 29 crystals whose d ln m/d ln V was 1 or more, another meta-GGA found no magnetic order in half, and typically differed by a factor of two in the rest."}, "notes": ["The remaining notes are on the crystal's structure and ground state.", "r²SCAN can give a metal moments that are too large, or that the real one lacks, and can choose the wrong order."], "structure": {"cell": {"a": 7.869, "c": 15.041}, "sites": [["Ba", "12i", 0.0054, 0.3252, 0.121], ["Ni", "2b", 0, 0, 0], ["Cu", "2c", "1/3", "2/3", 0.25]], "relaxed_in": "r²SCAN", "starting_structure": "a calculated one from the Alexandria database"}, "values": {"log_moment_slope_with_log_volume": 0.47, "hydrostatic_bulk_modulus_GPa": 11.8}, "ground_state": {"method": "r²SCAN", "program": "dft", "energy_above_hull_meV_per_atom": 49, "magnetic_order": "ferromagnetic", "kind_of_order_is_decided_in_this_method": false}, "notes_on_the_results": {"notes": ["With 2% less and more volume (steps of 0.02 in ln V), and the shape and atoms relaxed, in the same magnetic order, the pressure changes by +0.24 and −0.23 GPa, which is a bulk modulus of 11.8 GPa. Each 1% of volume changes a by 0.35% and c by 0.30%.", "The integral of the spin density's size, which is 0.34 μB per atom, changes by −1.05% when squeezed and by +0.82% when stretched, so d ln m/d ln V is 0.47. The net moment changes by +0.029 and −0.029 μB per formula unit."]}, "run_times": {"this_property": ["r²SCAN relaxation in a fixed cell, 11 runs (16 atoms, 150 k-points, spin-polarised): from 1.8 min (2 steps) to 4.7 min (3 steps) on 16 vCPUs (AMD EPYC), summing to 36 min."]}}